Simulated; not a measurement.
{"material": "amorphous SiO₂/largely crystalline HfO₂ with an oxide layer of 50% Pa and 50% Ti, at 3.6×10¹⁴ cations/cm²", "family": "thinner and thicker dipole layers between amorphous silica and largely crystalline hafnia", "design": {"dopant": "Pa", "codopant": "Ti", "share": 50, "cations": 4}, "added_cations_1e14_per_cm2": {"Pa": 1.81, "Ti": 1.81}, "method": "Learned potentials made this structure. NEP89 quenched the two films, and PET-MAD relaxed them, and then, with every mass set to 25 u, melted the middle of the stack at 5000 K, held it at 3200 K for 4.5 ps, cooled it to 1400 K in 9 ps and then to 100 K, and relaxed it. r²SCAN at 500 eV (PAW, Γ point, dipole correction) then relaxed it for up to 12 steps, towards 0.12 eV/Å. Atoms tagged 0 stayed where the potentials put them, and those tagged 2 moved as one body. The undoped stacks' and crystalline oxides' values were calculated beforehand in the DFT code, with the same PAW files. A threshold shift is the vacuum step of a blank, which is the same stack with a layer of HfO₂, less this stack's. The blank's layer has as many cations as this one. What HSE06 adds to the blank is taken from a blank with eight. No cell was tested for whether bonds still join the silica to the hafnia.", "check_against_measurements": "At this dose the method failed its check. With La, Al and Y, mean shifts from the blank were 0.165 V off, where predicting no shift gives 0.166, though the three came out in the measured order. From the stack with no layer, which wasn't the check's zero, they were 0.05 V off. The measured values were interpolated or scaled from other doses, and the other elements and quantities are unchecked at this one. No measured shift was compared for Pa. Measured with Ti alone, in other stacks: about +0.25 V for 1 nm of its oxide (Maeng et al., Applied Physics Letters 96, 082905, 2010).", "limits": "There is no silicon channel, gate metal or fixed charge, and the layer was put at the interface by hand. The potentials have no explicit long-range electrostatics. PET-MAD's energies favour large dipoles more than r²SCAN's do, so it probably exaggerates differences between layers. The slab's free faces can set its gap. The melt's height is fixed by an assumed volume for each oxide, which the added thickness mostly repeats.", "note": "This is one small glass. Its step scatters from glass to glass by 0.6 to 1.2 V, depending on the layer, so only the mean of many is a prediction. A state's shares are as the DFT code divides it among the atoms, and another division would give other shares.", "zero_of_the_shifts": "The blank only adds HfO₂ to HfO₂, which should shift nothing, yet its vacuum step lies 0.21 ± 0.05 V from that of the stack with no layer, for an unknown cause. So the zero of these shifts is unsure by about that much, and those from the blank were mostly more negative than the measured ones. This layer's mean shift is negative from the blank and positive from the stack with no layer, so the calculation doesn't show which way it moves a threshold.", "threshold_shift_of_all_cells_V": {"mean": -0.113, "standard_error": 0.058, "cells": 128, "mean_from_the_stack_with_no_layer": 0.1}, "r2SCAN": {"vacuum_step_hafnia_less_silica_eV": -2.246, "slab_gap_eV": 2.961, "highest_filled_state_shares": {"Si": 0.04, "O": 0.96, "Hf": 0.0, "Pa": 0.0, "Ti": 0.0}, "lowest_empty_state_shares": {"Si": 0.0, "O": 0.14, "Hf": 0.03, "Pa": 0.82, "Ti": 0.01}, "threshold_shift_V": 0.311, "largest_force_left_eV_per_angstrom": 0.081, "dopants": {"Pa": {"effective_coordination_number": 5.38, "oxygen_bond_angstrom": 2.169, "share_of_its_oxygens_on_Si": 0.31, "share_of_its_oxygens_on_Hf": 0.85}, "Ti": {"effective_coordination_number": 4.52, "oxygen_bond_angstrom": 1.907, "share_of_its_oxygens_on_Si": 0.45, "share_of_its_oxygens_on_Hf": 0.64}}, "Si_O_Si_bridges": 40, "oxygens_on_one_Si": 16, "O_O_bonds": 0}, "structure_from_the_learned_potentials": {"cell_angstrom": [10.5, 10.5, 28.0], "elements": "Si O O O O Si Si O O O Si O Si O O Si Si O Si Si O O O O O O O Si O O Si O O O O O O O Si O Si Si O O Si O Si O O O O Si O O O O Si O O O Si O O Si O O Si O O Si Si Si O Hf Hf O O O O O O O O Hf O Hf O O O O O Hf O Hf O Hf O O O O O Hf Hf O O Hf Hf O O O O O Hf Hf O O O O Hf Hf O O O O Hf Hf O O O O Hf Hf O O Hf Hf O Hf Hf O O O Hf O O Pa O O Pa Ti O O O Ti O O O", "tags": "0000010110110111001010101011001011000011011001010110110111100001101001002212221211111122212121211221211122121112221111221221121112222221122122111111111111111", "positions_angstrom": [[2.89, 8.423, 5.94], [7.888, 6.806, 6.288], [8.286, 2.009, 7.266], [9.665, 8.575, 5.792], [4.387, 8.602, 5.364], [9.261, 2.911, 11.678], [6.776, 9.222, 8.821], [4.142, 3.672, 9.755], [10.451, 6.698, 17.055], [8.072, 8.752, 7.958], [8.4, 8.542, 13.359], [10.329, 6.802, 10.544], [1.938, 3.24, 7.007], [7.141, 0.021, 9.731], [2.32, 6.853, 15.214], [9.169, 5.744, 10.105], [1.843, 8.073, 8.481], [3.144, 2.26, 6.527], [5.395, 5.269, 13.229], [1.388, 6.0, 6.482], [5.795, 2.121, 10.679], [4.971, 0.527, 5.775], [4.218, 8.134, 14.115], [1.742, 9.541, 5.583], [9.297, 4.215, 10.706], [8.966, 5.626, 8.476], [7.799, 6.26, 10.789], [8.88, 0.227, 15.184], [0.643, 9.047, 7.94], [0.4, 2.81, 6.703], [0.655, 1.089, 10.194], [2.182, 4.626, 6.244], [5.474, 6.286, 11.94], [1.342, 4.289, 13.756], [7.006, 9.18, 5.53], [5.868, 2.868, 6.219], [1.496, 6.551, 8.013], [10.315, 5.756, 6.184], [2.706, 7.551, 13.792], [6.241, 8.122, 9.941], [8.16, 8.385, 6.363], [6.823, 0.957, 11.022], [8.127, 1.76, 11.493], [10.125, 0.452, 6.312], [8.85, 5.644, 6.853], [2.226, 1.624, 10.18], [0.329, 9.528, 6.402], [2.06, 8.146, 10.06], [4.987, 1.571, 8.278], [0.1, 2.077, 11.357], [2.356, 6.482, 12.596], [9.874, 1.693, 7.284], [9.637, 8.598, 12.378], [6.034, 0.181, 12.202], [2.157, 7.042, 5.504], [3.936, 4.548, 13.187], [6.619, 7.224, 11.252], [2.118, 4.152, 11.246], [7.046, 8.172, 12.53], [5.635, 9.435, 7.694], [4.702, 1.822, 6.686], [6.578, 3.609, 8.58], [3.113, 8.473, 7.557], [2.425, 4.833, 12.684], [0.506, 10.065, 10.698], [1.97, 3.516, 8.592], [2.61, 3.219, 10.019], [10.328, 1.296, 8.769], [8.047, 4.34, 6.389], [5.388, 2.777, 9.303], [7.188, 3.207, 7.111], [5.518, 9.542, 6.081], [3.566, 2.075, 20.808], [0.065, 0.605, 22.201], [1.623, 10.34, 14.762], [7.061, 2.075, 20.812], [5.31, 4.562, 22.578], [5.316, 7.004, 22.628], [5.3, 8.85, 18.956], [5.317, 9.812, 22.574], [5.833, 9.337, 16.05], [8.751, 8.852, 18.924], [8.918, 3.27, 18.998], [3.504, 9.783, 18.47], [7.849, 9.977, 14.097], [1.845, 7.381, 17.079], [0.062, 4.603, 20.621], [0.06, 7.326, 20.815], [0.071, 9.854, 20.616], [6.711, 3.684, 16.672], [1.818, 9.809, 22.572], [7.297, 4.226, 18.545], [3.563, 4.604, 20.622], [5.282, 2.138, 17.052], [0.063, 2.078, 20.814], [5.137, 7.282, 16.127], [10.414, 1.385, 17.53], [3.564, 7.324, 20.818], [8.811, 4.562, 22.576], [8.654, 9.983, 16.61], [7.068, 7.322, 20.809], [1.884, 2.146, 17.4], [8.656, 6.479, 16.23], [1.42, 1.821, 15.346], [1.818, 1.751, 22.624], [3.566, 0.605, 22.199], [7.408, 3.296, 14.747], [8.81, 7.007, 22.636], [8.612, 5.635, 18.2], [3.614, 8.38, 17.004], [6.396, 0.821, 17.983], [3.57, 9.849, 20.617], [7.064, 5.856, 22.205], [8.812, 3.192, 21.103], [3.678, 0.849, 17.125], [1.808, 8.558, 18.914], [5.949, 1.75, 15.12], [1.753, 8.796, 13.298], [7.062, 0.607, 22.203], [8.813, 8.442, 21.1], [8.678, 7.557, 14.596], [1.811, 4.559, 22.576], [8.818, 9.815, 22.568], [1.995, 5.795, 18.37], [0.107, 4.832, 18.44], [1.813, 8.44, 21.1], [6.976, 7.361, 16.982], [0.54, 3.853, 16.769], [8.848, 4.661, 15.392], [5.311, 1.756, 22.631], [5.313, 3.194, 21.103], [5.316, 8.44, 21.102], [1.807, 7.001, 22.63], [7.064, 9.852, 20.62], [0.059, 5.855, 22.206], [6.984, 9.424, 17.959], [1.725, 3.404, 19.009], [1.814, 3.193, 21.101], [3.561, 5.854, 22.208], [1.892, 0.61, 18.791], [8.812, 1.755, 22.63], [7.065, 4.6, 20.621], [0.073, 3.319, 14.861], [3.49, 0.361, 14.136], [4.595, 5.904, 17.644], [5.39, 10.204, 14.135], [10.236, 10.488, 14.366], [8.763, 1.845, 15.295], [10.464, 10.102, 18.322], [0.668, 8.338, 11.328], [6.509, 4.1, 13.203], [3.534, 3.439, 17.085], [5.63, 5.978, 14.697], [3.618, 4.676, 18.471], [9.2, 3.291, 13.261], [1.204, 9.359, 16.454], [5.316, 3.45, 18.933]]}, "structure_after_r2SCAN": {"cell_angstrom": [10.5, 10.5, 28.0], "elements": "Si O O O O Si Si O O O Si O Si O O Si Si O Si Si O O O O O O O Si O O Si O O O O O O O Si O Si Si O O Si O Si O O O O Si O O O O Si O O O Si O O Si O O Si O O Si Si Si O Hf Hf O O O O O O O O Hf O Hf O O O O O Hf O Hf O Hf O O O O O Hf Hf O O Hf Hf O O O O O Hf Hf O O O O Hf Hf O O O O Hf Hf O O O O Hf Hf O O Hf Hf O Hf Hf O O O Hf O O Pa O O Pa Ti O O O Ti O O O", "tags": "0000010110110111001010101011001011000011011001010110110111100001101001002212221211111122212121211221211122121112221111221221121112222221122122111111111111111", "positions_angstrom": [[2.89, 8.423, 5.94], [7.888, 6.806, 6.288], [8.286, 2.009, 7.266], [9.665, 8.575, 5.792], [4.387, 8.602, 5.364], [9.319, 2.882, 11.558], [6.776, 9.222, 8.821], [4.153, 3.647, 9.762], [10.558, 6.649, 16.819], [8.072, 8.752, 7.958], [8.373, 8.503, 13.189], [10.412, 6.716, 10.53], [1.938, 3.24, 7.007], [7.188, 0.048, 9.638], [2.452, 6.701, 14.977], [9.21, 5.725, 10.078], [1.843, 8.073, 8.481], [3.144, 2.26, 6.527], [5.42, 5.119, 13.016], [1.388, 6.0, 6.482], [5.835, 2.112, 10.662], [4.971, 0.527, 5.775], [4.251, 8.102, 13.893], [1.742, 9.541, 5.583], [9.329, 4.178, 10.605], [8.966, 5.626, 8.476], [7.871, 6.277, 10.796], [8.936, 0.167, 14.962], [0.643, 9.047, 7.94], [0.4, 2.81, 6.703], [0.7, 1.063, 10.146], [2.182, 4.626, 6.244], [5.46, 6.152, 11.746], [1.38, 4.298, 13.667], [7.006, 9.18, 5.53], [5.868, 2.868, 6.219], [1.496, 6.551, 8.013], [10.315, 5.756, 6.184], [2.779, 7.446, 13.569], [6.25, 8.124, 9.931], [8.16, 8.385, 6.363], [6.886, 0.954, 10.93], [8.199, 1.726, 11.399], [10.125, 0.452, 6.312], [8.85, 5.644, 6.853], [2.281, 1.555, 10.104], [0.329, 9.528, 6.402], [2.083, 8.146, 10.054], [4.987, 1.571, 8.278], [0.175, 2.058, 11.323], [2.52, 6.367, 12.392], [9.874, 1.693, 7.284], [9.503, 8.622, 12.106], [6.131, 0.101, 12.069], [2.157, 7.042, 5.504], [3.983, 4.358, 13.047], [6.609, 7.161, 11.186], [2.081, 4.048, 11.19], [6.946, 8.065, 12.529], [5.635, 9.435, 7.694], [4.702, 1.822, 6.686], [6.578, 3.609, 8.58], [3.113, 8.473, 7.557], [2.482, 4.74, 12.576], [0.551, 10.06, 10.672], [1.97, 3.516, 8.592], [2.631, 3.155, 9.977], [10.328, 1.296, 8.769], [8.047, 4.34, 6.389], [5.4, 2.771, 9.295], [7.188, 3.207, 7.111], [5.518, 9.542, 6.081], [3.666, 1.955, 20.493], [0.165, 0.484, 21.886], [1.644, 10.254, 14.491], [7.161, 1.954, 20.497], [5.41, 4.442, 22.263], [5.416, 6.883, 22.314], [5.385, 8.702, 18.646], [5.417, 9.691, 22.259], [5.948, 9.208, 15.789], [8.851, 8.727, 18.636], [8.997, 3.186, 18.678], [3.62, 9.696, 18.155], [7.859, 9.939, 13.93], [1.976, 7.237, 16.826], [0.162, 4.482, 20.306], [0.16, 7.206, 20.5], [0.17, 9.733, 20.302], [6.751, 3.606, 16.407], [1.918, 9.688, 22.257], [7.395, 4.162, 18.246], [3.663, 4.483, 20.307], [5.347, 2.063, 16.786], [0.163, 1.957, 20.5], [5.215, 7.181, 15.873], [10.5, 1.239, 17.264], [3.663, 7.203, 20.503], [8.911, 4.442, 22.261], [8.754, 9.896, 16.383], [7.168, 7.201, 20.494], [1.952, 2.036, 17.125], [8.76, 6.429, 16.005], [1.462, 1.728, 15.086], [1.917, 1.63, 22.309], [3.666, 0.484, 21.884], [7.471, 3.225, 14.512], [8.909, 6.886, 22.321], [8.716, 5.581, 17.976], [3.689, 8.316, 16.698], [6.402, 0.694, 17.716], [3.669, 9.728, 20.302], [7.164, 5.736, 21.89], [8.912, 3.072, 20.788], [3.75, 0.754, 16.799], [1.911, 8.46, 18.608], [6.001, 1.654, 14.869], [1.718, 8.624, 13.104], [7.162, 0.486, 21.888], [8.913, 8.322, 20.785], [8.801, 7.528, 14.391], [1.911, 4.438, 22.262], [8.917, 9.695, 22.254], [2.076, 5.689, 18.128], [0.181, 4.77, 18.183], [1.913, 8.319, 20.785], [7.044, 7.222, 16.746], [0.619, 3.755, 16.551], [8.893, 4.602, 15.229], [5.411, 1.635, 22.316], [5.412, 3.074, 20.788], [5.416, 8.32, 20.787], [1.907, 6.88, 22.315], [7.164, 9.732, 20.305], [0.159, 5.734, 21.891], [7.07, 9.314, 17.692], [1.848, 3.305, 18.719], [1.914, 3.072, 20.786], [3.66, 5.734, 21.893], [1.989, 0.491, 18.49], [8.911, 1.634, 22.315], [7.164, 4.479, 20.306], [0.122, 3.245, 14.676], [3.484, 0.261, 13.819], [4.607, 5.819, 17.351], [5.396, 10.141, 13.936], [10.263, 10.417, 14.1], [8.81, 1.773, 15.096], [10.59, 9.934, 18.018], [0.657, 8.315, 11.253], [6.558, 3.983, 12.959], [3.599, 3.338, 16.797], [5.67, 5.863, 14.46], [3.681, 4.551, 18.195], [9.228, 3.29, 13.127], [1.277, 9.231, 16.161], [5.402, 3.351, 18.632]]}, "run_times": ["melt and quench of 2 cells with the learned potential PET-MAD, 64 runs (157 atoms): 2,881 to 5,072 s each on 4 vCPUs (AMD EPYC, Intel Xeon).", "r²SCAN relaxation, 128 runs (157 atoms): 194 to 1,286 s each on 16 vCPUs (AMD EPYC, Intel Xeon).", "HSE06 single point, 4 runs (157 atoms): 409 to 692 s each on 16 vCPUs (AMD EPYC)."]}